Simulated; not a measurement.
{"molecule": "Ru(CO)(PF3)", "what": "How carbonyl(trifluorophosphine)ruthenium ionises, takes up an electron and breaks into ions, in the gas", "formula": "CF3OPRu", "ligands": {"CO": "carbonyl", "PF3": "trifluorophosphine"}, "about": "Each species is calculated as one molecule in vacuum, in its lowest form found. Molecules are chosen to fill series, and some have never been made.", "series": ["The ions of M(CO)(PF3), in the gas", "The ions of Ru(CO)L (L neutral), in the gas", "The ions of Ru(CO)ₙ(PF3), in the gas", "The ions of Ru(CO)₂₋ₙ(PF3)ₙ, in the gas", "Ions by the loss of CO from M(CO)(PF3), in the gas", "Ions by the loss of CO from Ru(CO)L (L neutral), in the gas", "Ions by the loss of CO from Ru(CO)ₙ(PF3), in the gas", "Ions by the loss of PF3 from M(CO)(PF3), in the gas", "Ions by the loss of L from Ru(CO)L (L neutral), in the gas", "Ions by the loss of PF3 from Ru(CO)ₙ(PF3), in the gas"], "method": {"program": "PySCF 2.15.1, with density fitting. Our own code converges most of its orbitals, by direct minimisation, moves the atoms, and does some of its sums in a faster order.", "structures": "Relaxed in ωB97X-D3(BJ) and def2-TZVP (def2-SVP on C and H past 12 atoms), with core potentials beyond Kr, and with diffuse s and p functions for an anion. Differences of its forces gave the harmonic vibrations. Hirshfeld's charges and spins rest on spherical, spin-restricted Hartree–Fock atoms in their ground configurations, with fractional fillings.", "search": "A neutral's shapes, conformers and spins were searched with the learned potential OrbMol-v2, and then with DFT. Each ion was relaxed in its likely spins, first in def2-SVP, from the neutral's structure, from forms that the potential proposed and, with up to 8 atoms, from stretched and bent ones. It's the lowest form that any start reached, even if its bonds changed. Other isomers weren't searched for, and may lie lower.", "energies": "Differences of single points on those structures, with all electrons and scalar relativity (X2C), in x2c-TZVPPall with diffuse s, p and d functions (on H, x2c-TZVPall with a diffuse s). Each electronic state is the lowest found in ωB97X-D3(BJ), and the other methods start from it. Open shells are unrestricted, and so is a singlet where that was found to lower it. The main method is ωB97M-V, whose VV10 term is added after convergence, and B2GP-PLYP is a double hybrid. Each species has the spin that is lowest in ωB97M-V, unless all three other functionals put another lower. PBE0, and r²SCAN more so, tend to spread a hole or an extra electron too widely, which makes such ions too stable. An anion counts only if it holds its electron, in ωB97M-V and at its own structure, since the energy of one that doesn't depends on the basis.", "CCSD(T)": "On BHandHLYP's determinant of the same state, in x2c-QZVPPall with diffuse s to f functions (on H, x2c-TZVPPall with diffuse s and p). The empty orbitals are cut to the natural ones with fillings over about 10⁻⁴, and MP2 adds the rest. The valence is correlated, with the outer core of groups 1 to 12 and the filled d shell of groups 13 and 14. It isn't extrapolated to a complete basis.", "shared_terms": "Every method's value includes the same spin–orbit shift, from two-component X2C with Boettger's screening, in a split-valence basis, with 30% exact and 70% non-collinear Slater exchange, whose spin part is scaled where a transition metal's spin would otherwise change. In tests that scaling itself lowered a state by up to 0.14 eV (2% of an ionisation energy), and which states had it isn't recorded. The shift can also miss much of a degenerate level's lowering, which matters most in small radicals of heavy metals. Adiabatic values and thresholds are for 0 K, with the same unscaled zero-point energies. Vertical ones have none. An affinity is positive where the anion lies below the neutral.", "neutrals_whose_search_was_refined_in_PBE0-D3(BJ)_in_dft": ["CO", "PF3"]}, "checks_against_measurements": ["On 24 measured vertical ionisation energies of transition metals' compounds (d⁰ and d¹⁰ halides and oxides, metallocenes and two carbonyls), ωB97M-V is off by a mean of 0.22 eV (2.3%), which passes the limit of 5% that was set beforehand, as do its trends. It had no case like this one, so this counts as unchecked.", "On 23 measured adiabatic ionisation energies of transition metals' compounds (small oxides, carbonyls, Cp compounds and three monofluorides), ωB97M-V is off by a mean of 0.22 eV (2.9%), which passes the limit of 5% that was set beforehand, as do its trends. It had no case like this one, so this counts as unchecked.", "On 36 measured adiabatic electron affinities of transition metals' compounds (mostly oxides and carbonyls, with only two halides), ωB97M-V is off by a mean of 0.20 eV (9.8%), which passes the limit of 12% that was set beforehand, as do its trends. It had no case like this one, so this counts as unchecked.", "On 14 measured vertical detachment energies (two thirds of them of metal halides' closed-shell anions), ωB97M-V is off by a mean of 0.13 eV (2.7%), but that is too few to judge. It gave no value for 1 more. Its mean signed error is -2.0%, and its largest is 0.22 eV. Its differences between related molecules are 17% off, and 5 of the 5 that are clearly not zero have the right sign. The other methods' mean errors are PBE0-D3(BJ) 11.1% on 14, r²SCAN-D4 15.0% on 14, B2GP-PLYP-D3(BJ) 5.4% on 14, CCSD(T) 1.2% on 14.", "On 16 measured thresholds of dissociative ionisation (of halomethanes, three hydrides and three carbonyls), ωB97M-V is off by a mean of 0.25 eV (2.1%), which passes the limit of 3% that was set beforehand, as do its trends. It had no case like this one, so this counts as unchecked.", "Vertical affinities and the other thresholds have no check of their own."], "check_of_the_search": "120 of these molecules, of up to 25 atoms, were drawn at random and calculated again from other starts, with twice the search. Of 63 main-group ones, 59 kept their ionisation energies and adiabatic affinity within 0.05 eV (about 0.5% of an ionisation energy), and in 1 a value changed by over 0.2 eV or only one search found the ion. Of 57 with a transition metal, 54 kept their ionisation energies and adiabatic affinity within 0.05 eV (about 0.5% of an ionisation energy), and in none a value changed by over 0.2 eV or only one search found the ion.", "check_in_a_second_code": "Psi4 1.11 repeated ωB97M-V's single points for 56 small molecules drawn at random, from its own first guess and with no search for the electronic state. Of 99 adiabatic ionisation energies and affinities, 88 agree within 0.02 eV (about 0.2% of an ionisation energy, or 1% of an affinity), and 9 differ by over 0.1 eV. In 8 of those Psi4's total energies are the higher, as they would be if it stopped in a higher state. The median difference is 0.3 meV. ", "doubts": ["Some of these results are doubtful; see the notes after them."], "ionisation": {"vertical_ionisation_energy": {"eV": {"ωB97M-V": 7.52, "PBE0-D3(BJ)": 7.57, "r²SCAN-D4": 7.58, "B2GP-PLYP-D3(BJ)": 7.9, "CCSD(T)": 7.81}, "agreement": "They agree on its sign, and span 0.38 eV (5% of ωB97M-V's).", "of_which_eV": {"spin–orbit": -0.01}}, "adiabatic_ionisation_energy": {"eV": {"ωB97M-V": 7.15, "PBE0-D3(BJ)": 7.28, "r²SCAN-D4": 7.36, "B2GP-PLYP-D3(BJ)": 7.65, "CCSD(T)": 7.5}, "agreement": "They agree on its sign, and span 0.50 eV (7% of ωB97M-V's).", "of_which_eV": {"zero-point": 0.01, "spin–orbit": -0.01}}, "the_ion's_relaxation_from_the_neutral's_structure_in_ωB97M-V_eV": -0.37, "the_orbital_that_is_emptied_in_ωB97M-V": {"percent_on": {"Ru 4d": 82, "Ru 5s": 12}, "rms_radius_Å": 1.3, "without_that_electron_it_is_a": "doublet"}}, "attachment": {"vertical_electron_affinity": {"eV": {"ωB97M-V": 0.97, "PBE0-D3(BJ)": 1.11, "r²SCAN-D4": 1.19, "B2GP-PLYP-D3(BJ)": 1.07, "CCSD(T)": 1.13}, "agreement": "They agree on its sign, and span 0.22 eV (23% of ωB97M-V's).", "of_which_eV": {"spin–orbit": 0.02}}, "adiabatic_electron_affinity": {"eV": {"ωB97M-V": 1.56, "PBE0-D3(BJ)": 1.64, "r²SCAN-D4": 1.71, "B2GP-PLYP-D3(BJ)": 1.65, "CCSD(T)": 1.54}, "agreement": "They agree on its sign, and span 0.17 eV (11% of ωB97M-V's).", "of_which_eV": {"zero-point": 0.06, "spin–orbit": 0.01}}, "anion's_vertical_detachment_energy": {"eV": {"ωB97M-V": 2.3, "PBE0-D3(BJ)": 2.34, "r²SCAN-D4": 2.34, "B2GP-PLYP-D3(BJ)": 2.67, "CCSD(T)": 2.53}, "agreement": "They agree on its sign, and span 0.37 eV (16% of ωB97M-V's).", "of_which_eV": {"spin–orbit": 0.0}}, "the_ion's_relaxation_from_the_neutral's_structure_in_ωB97M-V_eV": -0.53, "the_extra_electron's_orbital_in_the_relaxed_anion_in_ωB97M-V": {"percent_on": {"Ru 4d": 54, "P 3p": 11, "C 2p": 8, "P 3s": 6, "O 2p": 6, "C 2s": 4, "beyond the free atoms' filled and partly filled shells": 7}, "rms_radius_Å": 1.9, "without_that_electron_it_is_a": "triplet"}}, "breaking": {"a_threshold_is": "The least energy that an electron has to bring, for two parts at rest in their lowest forms. An ion can appear later than that, since no barrier or rate of breaking is calculated, and attachment happens only at the molecule's resonances, which aren't calculated either. A negative threshold means that the step gives out energy. To break a bond into neutrals or an ion pair, an electron usually has to excite the molecule first, which can take several eV more than the energy given. Only the breaks that are listed were calculated, and another, such as one within a ligand or the loss of H2 or HX, may need less.", "breaks": [{"parts": [{"species": "Ru(PF3)", "name": "(trifluorophosphine)ruthenium", "spins": {"Ru(PF3)": "triplet"}, "notes": ["Its ions weren't calculated here."]}, {"species": "CO", "name": "carbon monoxide", "spins": {"CO": "singlet", "CO⁺": "doublet"}, "in_ωB97M-V_eV": {"adiabatic ionisation energy": 14.21}, "notes": ["No form of CO⁻ was found that holds its electron and lies less than 1 eV above CO, in ωB97X-D3(BJ) and without zero-point energy."]}], "thresholds": [{"bond dissociation energy at 0 K": "Ru(CO)(PF3) → Ru(PF3) + CO", "eV": {"ωB97M-V": 1.56, "PBE0-D3(BJ)": 1.92, "r²SCAN-D4": 2.16, "B2GP-PLYP-D3(BJ)": 2.17, "CCSD(T)": 1.98}, "agreement": "They agree on its sign, and span 0.61 eV (39% of ωB97M-V's).", "of_which_eV": {"zero-point": -0.11, "spin–orbit": -0.04}}, {"dissociative ionisation": "e⁻ + Ru(CO)(PF3) → Ru(PF3) + CO⁺ + 2 e⁻", "eV": {"ωB97M-V": 15.77, "PBE0-D3(BJ)": 15.9, "r²SCAN-D4": 15.99, "B2GP-PLYP-D3(BJ)": 16.2, "CCSD(T)": 15.98}, "agreement": "They agree on its sign, and span 0.43 eV (3% of ωB97M-V's).", "of_which_eV": {"zero-point": -0.1, "spin–orbit": -0.04}, "dissociation_energy_of_Ru(CO)(PF3)⁺_into_these_in_ωB97M-V_eV": 8.62}]}, {"parts": [{"species": "Ru(CO)", "name": "carbonylruthenium", "spins": {"Ru(CO)": "triplet", "Ru(CO)⁺": "quartet", "Ru(CO)⁻": "doublet"}, "in_ωB97M-V_eV": {"adiabatic ionisation energy": 7.4, "adiabatic electron affinity": 0.92}}, {"species": "PF3", "name": "phosphorus trifluoride", "spins": {"PF3": "singlet", "PF3⁺": "doublet", "PF3⁻": "doublet"}, "in_ωB97M-V_eV": {"adiabatic ionisation energy": 11.4, "adiabatic electron affinity": -0.36}}], "thresholds": [{"bond dissociation energy at 0 K": "Ru(CO)(PF3) → Ru(CO) + PF3", "eV": {"ωB97M-V": 1.5, "PBE0-D3(BJ)": 1.67, "r²SCAN-D4": 1.84, "B2GP-PLYP-D3(BJ)": 2.0, "CCSD(T)": 1.89}, "agreement": "They agree on its sign, and span 0.50 eV (33% of ωB97M-V's).", "of_which_eV": {"zero-point": -0.08, "spin–orbit": -0.04}}, {"dissociative ionisation": "e⁻ + Ru(CO)(PF3) → Ru(CO)⁺ + PF3 + 2 e⁻", "eV": {"ωB97M-V": 8.9, "PBE0-D3(BJ)": 9.26, "r²SCAN-D4": 9.63, "B2GP-PLYP-D3(BJ)": 9.69, "CCSD(T)": 9.42}, "agreement": "They agree on its sign, and span 0.79 eV (9% of ωB97M-V's).", "of_which_eV": {"zero-point": -0.08, "spin–orbit": -0.02}, "dissociation_energy_of_Ru(CO)(PF3)⁺_into_these_in_ωB97M-V_eV": 1.75}, {"dissociative ionisation": "e⁻ + Ru(CO)(PF3) → Ru(CO) + PF3⁺ + 2 e⁻", "eV": {"ωB97M-V": 12.9, "PBE0-D3(BJ)": 12.86, "r²SCAN-D4": 12.86, "B2GP-PLYP-D3(BJ)": 13.25, "CCSD(T)": 13.23}, "agreement": "They agree on its sign, and span 0.39 eV (3% of ωB97M-V's).", "of_which_eV": {"zero-point": -0.05, "spin–orbit": -0.04}, "dissociation_energy_of_Ru(CO)(PF3)⁺_into_these_in_ωB97M-V_eV": 5.75}, {"dissociative attachment": "e⁻ + Ru(CO)(PF3) → Ru(CO)⁻ + PF3", "eV": {"ωB97M-V": 0.59, "PBE0-D3(BJ)": 0.64, "r²SCAN-D4": 0.64, "B2GP-PLYP-D3(BJ)": 0.93, "CCSD(T)": 0.56}, "agreement": "They agree on its sign, and span 0.37 eV (63% of ωB97M-V's).", "of_which_eV": {"zero-point": -0.09, "spin–orbit": -0.05}, "dissociation_energy_of_Ru(CO)(PF3)⁻_into_these_in_ωB97M-V_eV": 2.15}, {"dissociative attachment": "e⁻ + Ru(CO)(PF3) → Ru(CO) + PF3⁻", "eV": {"ωB97M-V": 1.87, "PBE0-D3(BJ)": 1.88, "r²SCAN-D4": 2.01, "B2GP-PLYP-D3(BJ)": 2.34, "CCSD(T)": 2.34}, "agreement": "They agree on its sign, and span 0.47 eV (25% of ωB97M-V's).", "of_which_eV": {"zero-point": -0.17, "spin–orbit": -0.04}, "dissociation_energy_of_Ru(CO)(PF3)⁻_into_these_in_ωB97M-V_eV": 3.43}, {"ion pair": "e⁻ + Ru(CO)(PF3) → Ru(CO)⁺ + PF3⁻ + e⁻", "eV": {"ωB97M-V": 9.26, "PBE0-D3(BJ)": 9.47, "r²SCAN-D4": 9.8, "B2GP-PLYP-D3(BJ)": 10.03, "CCSD(T)": 9.87}, "agreement": "They agree on its sign, and span 0.77 eV (8% of ωB97M-V's).", "of_which_eV": {"zero-point": -0.17, "spin–orbit": -0.02}}]}], "notes": ["Some or all of the channels that give an ion of Ru(PF3) are missing here, and they may need much less than those given."]}, "structures": [{"species": "Ru(CO)(PF3)", "spin": "singlet", "spins_relaxed": ["singlet", "triplet"], "electronic_energies_of_other_low_spins_over_this_one_eV": {"triplet": {"ωB97M-V": 0.11, "PBE0-D3(BJ)": 0.11, "r²SCAN-D4": 0.14, "B2GP-PLYP-D3(BJ)": 0.41}}, "starts_relaxed": {"by the learned potential": 30, "by DFT": 11}, "in_ωB97X-D3(BJ)": {"parts": [{"part": "Ru", "count": 1, "Hirshfeld_charge_e": 0.19}, {"part": "CO", "count": 1, "distances_Å": {"Ru–C": 1.787}, "Hirshfeld_charge_e": -0.15}, {"part": "PF3", "count": 1, "distances_Å": {"Ru–P": 2.075}, "Hirshfeld_charge_e": -0.04}], "angles_degrees": {"C–Ru–P": [86]}, "zero_point_energy_eV": 0.527, "harmonic_wavenumbers_cm⁻¹": "35 100 208 210 316 357 385 441 534 554 630 877 882 912 2061", "atoms_Å": "Ru 0.000 0.000 0.000; C 0.379 -1.709 -0.357; O 0.613 -2.807 -0.618; F 0.384 0.703 3.010; P 0.516 -0.458 1.957; F 1.961 -0.932 2.337; F -0.235 -1.574 2.760"}}, {"species": "Ru(CO)(PF3)⁺", "spin": "doublet", "⟨S²⟩_in_ωB97M-V": 0.75, "spins_relaxed": ["doublet", "quartet"], "starts_relaxed": {"by the learned potential": 28, "by DFT": 11}, "in_ωB97X-D3(BJ)": {"parts": [{"part": "Ru", "count": 1, "Hirshfeld_charge_e": 0.6, "Hirshfeld_spin": 0.98}, {"part": "CO", "count": 1, "distances_Å": {"Ru–C": 1.856}, "Hirshfeld_charge_e": 0.1, "Hirshfeld_spin": 0.0}, {"part": "PF3", "count": 1, "distances_Å": {"Ru–P": 2.16}, "Hirshfeld_charge_e": 0.31, "Hirshfeld_spin": 0.01}], "angles_degrees": {"C–Ru–P": [87]}, "zero_point_energy_eV": 0.538, "harmonic_wavenumbers_cm⁻¹": "31 94 190 200 276 365 376 402 475 527 574 955 998 1004 2216", "atoms_Å": "Ru 0.000 0.000 0.000; C 0.416 -1.759 -0.422; O 0.669 -2.828 -0.682; F 0.418 0.690 3.017; P 0.536 -0.485 2.035; F 1.967 -0.975 2.279; F -0.285 -1.576 2.731"}}, {"species": "Ru(CO)(PF3)⁻", "spin": "doublet", "⟨S²⟩_in_ωB97M-V": 0.76, "spins_relaxed": ["doublet", "quartet"], "starts_relaxed": {"by the learned potential": 24, "by DFT": 8}, "in_ωB97X-D3(BJ)": {"parts": [{"part": "Ru", "count": 1, "Hirshfeld_charge_e": -0.09, "Hirshfeld_spin": 1.01}, {"part": "CO", "count": 1, "distances_Å": {"Ru–C": 1.844}, "Hirshfeld_charge_e": -0.4, "Hirshfeld_spin": 0.01}, {"part": "PF3", "count": 1, "distances_Å": {"Ru–P": 2.094}, "Hirshfeld_charge_e": -0.51, "Hirshfeld_spin": -0.02}], "angles_degrees": {"C–Ru–P": [116]}, "zero_point_energy_eV": 0.465, "harmonic_wavenumbers_cm⁻¹": "20 62 188 189 313 324 350 377 471 530 542 683 734 804 1922", "atoms_Å": "Ru 0.000 0.000 0.000; C 0.428 -1.643 -0.722; O 0.771 -2.738 -0.954; F 0.219 1.444 3.168; P 0.374 0.248 2.045; F 1.878 -0.072 2.547; F -0.312 -0.824 3.042"}}], "notes_on_the_results": {"doubts": ["ωB97M-V is 0.60 eV from CCSD(T) for e⁻ + Ru(CO)(PF3) → Ru(CO)⁺ + PF3⁻ + e⁻ (and over 0.35 eV for 4 more thresholds), so the main value is unsure.", "CCSD(T) is unsure, since its triples move it by 0.81 eV for e⁻ + Ru(CO)(PF3) → Ru(CO)⁺ + PF3 + 2 e⁻ (and over 0.6 eV for 1 more threshold).", "The triplet of Ru(CO)(PF3) lies too close to its singlet to be sure of its spin.", "In the reference determinant of CCSD(T), Ru(CO)⁻ is a mixture of spins (⟨S²⟩ is 1.14, against 0.75 for a pure doublet), which makes CCSD(T) and B2GP-PLYP-D3(BJ) less sure.", "In the reference determinant of B2GP-PLYP-D3(BJ), Ru(CO)(PF3)⁻ at the neutral's structure is a mixture of spins (⟨S²⟩ is 0.93, against 0.75 for a pure doublet), which makes B2GP-PLYP-D3(BJ) less sure."]}, "run_times": ["search over shapes, conformers and spins, with the learned potential OrbMol-v2, 3 runs (3 to 7 atoms): 12 to 37 s each on 4 vCPUs (AMD EPYC).", "ωB97X-D3(BJ) relaxations of a neutral species, with its vibrations, and its single points in four functionals and with spin–orbit coupling, and its ions at that structure, its Hartree–Fock orbitals and its dipole in small fields, in PySCF (7 atoms): 1,548 s on 8 vCPUs (Intel Xeon).", "CCSD(T) in a quadruple-zeta basis, in PySCF, 6 runs (7 atoms): 619 to 5,189 s each on 32 vCPUs (AMD EPYC, Intel Xeon).", "search over the ions' shapes, conformers and spins, with the learned potential OrbMol-v2, 3 runs (3 to 7 atoms): 19 to 30 s each on 4 vCPUs (AMD EPYC).", "ωB97X-D3(BJ) relaxations of a cation, with its vibrations, and its single points in four functionals and with spin–orbit coupling, in PySCF (7 atoms): 1,185 s on 8 vCPUs (AMD EPYC).", "ωB97X-D3(BJ) relaxations of an anion, with its vibrations, and its single points in four functionals and with spin–orbit coupling, in PySCF (7 atoms): 1,589 s on 8 vCPUs (Intel Xeon).", "ωB97X-D3(BJ) relaxations of a neutral species, with its vibrations, and its single points in four functionals and with spin–orbit coupling, in PySCF (5 atoms): 804 s on 4 vCPUs (Intel Xeon).", "CCSD(T) in a quadruple-zeta basis, in PySCF (5 atoms): 1,149 s on 16 vCPUs (AMD EPYC).", "ωB97X-D3(BJ) relaxations of a neutral species, with its vibrations, and its single points in four functionals and with spin–orbit coupling, and its ions at that structure, its Hartree–Fock orbitals and its dipole in small fields, in PySCF, 3 runs (2 to 4 atoms): 21 to 470 s each on 4 vCPUs (AMD EPYC).", "CCSD(T) in a quadruple-zeta basis, in PySCF, 2 runs (2 atoms): 7 to 11 s each on 4 vCPUs (AMD EPYC).", "ωB97X-D3(BJ) relaxations of a cation, with its vibrations, and its single points in four functionals and with spin–orbit coupling, in PySCF, 3 runs (2 to 4 atoms): 26 to 203 s each on 4 vCPUs (AMD EPYC, Intel Xeon).", "ωB97X-D3(BJ) relaxations of an anion, in PySCF (2 atoms): 14 s on 4 vCPUs (AMD EPYC).", "CCSD(T) in a quadruple-zeta basis, in PySCF, 6 runs (3 to 4 atoms): 95 to 345 s each on 8 vCPUs (AMD EPYC).", "ωB97X-D3(BJ) relaxations of an anion, with its vibrations, and its single points in four functionals and with spin–orbit coupling, in PySCF, 2 runs (3 to 4 atoms): 226 to 444 s each on 4 vCPUs (AMD EPYC).", "a repeat of a neutral's Hartree–Fock orbitals, in PySCF (7 atoms): 18 s on 16 vCPUs (Intel Xeon)."]}